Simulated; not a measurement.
{"formula": "Cd2GeSiP4", "space_group": "I-4", "property": "lattice thermal conductivity", "of": {"temperature_K": 300}, "method": {"name": "the phonons' Boltzmann equation with three-phonon, four-phonon and isotope scattering, and wave-like tunnelling between branches, on forces from r²SCAN", "program": "The DFT code, phono3py 4.13 and FourPhonon 1.3, with our own scripts for the force constants", "known_error": "In our test of r²SCAN near 300 K on 44 crystals that are bonded in three dimensions, it lay typically 13% above single crystals' measured values and 50% above polycrystals', and one in ten was off by a factor of 2."}, "notes": ["Ge and Si are ordered here on sites with like surroundings, over which a real sample may mix them at random. The conductivity is the ordered model's. Scattering by disorder is left out, so the disordered alloy's may be several times lower, above all where it mixes unlike masses.", "The conductivity is a mean over directions, for the perfect lattice as it is at 0 K, whether or not that survives to this temperature.", "The force constants were fitted to the forces in 178 randomly displaced supercells, with Born charges found by perturbation theory with r²SCAN.", "The strongest bonds set the cubic forces' share, which says little of a loosely held atom.", "The carriers' medians are weighted by the heat that each mode carries, and that of the free path needn't be the product of the other two. These medians follow whichever modes still carry the heat, so more scattering can raise them.", "Branches are counted from the lowest at each wavevector.", "The phonons' mesh has 1,210 wavevectors, and a listed mode's share of the heat is that of all its equivalent wavevectors together. The modes nearest Γ also stand for the longer waves that the mesh misses, so their shares, and those of the lowest frequencies, depend on the mesh.", "The grains' walls are taken to scatter every phonon.", "Wavevectors q are in the reciprocal axes of the conventional cell.", "The remaining notes are on the crystal's structure and ground state.", "The gap in r²SCAN is typically 20 to 30% too narrow, by our tests."], "values": {"conductivity_W_per_m_K": 13, "conductivity_by_axis_W_per_m_K": {"a": 13, "b": 13, "c": 12}, "isotopically_pure_conductivity_W_per_m_K": 13, "conductivity_in_100_nm_grains_W_per_m_K": 3.5, "lattice_thermal_diffusivity_mm2_per_s": 7.7, "isochoric_heat_capacity_MJ_per_m3_K": 1.65, "heat_carriers": {"median_free_path_nm": 480, "median_speed_km_per_s": 2.7, "median_lifetime_ps": 140, "percent_of_heat_capacity_that_carries_half_the_heat": 0.24}, "frequency_below_which_heat_is_carried_cm-1": {"50%": 35, "90%": 72}, "percent_of_heat_by_frequency_cm-1": {"0 to 20": 16, "20 to 30": 24, "30 to 40": 21, "40 to 50": 19, "50 to 60": 7, "60 to 70": 2, "70 to 80": 3, "80 to 90": 2, "90 to 100": 1, "over 100": 5}, "percent_of_heat_by_branch": {"1": 33, "2": 28, "3": 28, "4": 1, "5": 3, "6": 2, "7 to 24": 5}, "modes_that_carry_the_most_heat": [{"branch": 3, "at": "q = (1/11, 0, 0)", "equivalent_wavevectors": 4, "frequency_cm-1": 28, "speed_km_per_s": 5.2, "lifetime_ps": 360, "percent_of_heat": 10.1}, {"branch": 2, "at": "q = (1/11, 0, 0)", "equivalent_wavevectors": 4, "frequency_cm-1": 19, "speed_km_per_s": 3.3, "lifetime_ps": 460, "percent_of_heat": 5.3}, {"branch": 3, "at": "q = (1/11, 0, 1/5)", "equivalent_wavevectors": 8, "frequency_cm-1": 44, "speed_km_per_s": 4.8, "lifetime_ps": 110, "percent_of_heat": 5.2}, {"branch": 3, "at": "q = (0, 0, 1/5)", "equivalent_wavevectors": 2, "frequency_cm-1": 30, "speed_km_per_s": 4.6, "lifetime_ps": 370, "percent_of_heat": 5.2}, {"branch": 1, "at": "q = (1/11, 0, 1/5)", "equivalent_wavevectors": 8, "frequency_cm-1": 19, "speed_km_per_s": 2.3, "lifetime_ps": 430, "percent_of_heat": 4.7}, {"branch": 3, "at": "q = (1/11, 1/11, 0)", "equivalent_wavevectors": 4, "frequency_cm-1": 41, "speed_km_per_s": 5.2, "lifetime_ps": 140, "percent_of_heat": 3.6}, {"branch": 2, "at": "q = (1/11, 0, 1/5)", "equivalent_wavevectors": 8, "frequency_cm-1": 29, "speed_km_per_s": 3.2, "lifetime_ps": 140, "percent_of_heat": 3.1}, {"branch": 1, "at": "q = (1/11, 1/11, 0)", "equivalent_wavevectors": 4, "frequency_cm-1": 20, "speed_km_per_s": 2.5, "lifetime_ps": 480, "percent_of_heat": 2.9}], "heat_capacity_weighted_anharmonic_linewidth_percent_of_frequency": 0.89, "cubic_forces_at_classical_thermal_displacements_percent_of_harmonic": 17, "four_phonon_percent_of_heat_carrying_phonons_scattering": 11, "tunnelling_percent_of_conductivity": 0}, "structure": {"cell": {"a": 5.728, "c": 10.65}, "sites": [["Cd", "2a", 0, 0, 0], ["Cd", "2c", 0, 0.5, 0.25], ["Ge", "2b", 0, 0, 0.5], ["Si", "2d", 0, 0.5, 0.75], ["P", "8g", 0.2101, 0.2561, 0.628]], "relaxed_in": "r²SCAN", "starting_structure": "a calculated one from the Open Quantum Materials Database"}, "ground_state": {"method": "r²SCAN", "program": "dft", "energy_above_hull_meV_per_atom": 0, "magnetic_order": "none"}, "notes_on_the_results": {"notes": ["The conductivity would be 13% higher without four-phonon scattering, and unchanged in the relaxation-time approximation.", "Our own correction for the longest sound waves, which phono3py's mesh samples poorly, gives 20% of the conductivity.", "A separate calculation of its harmonic spectrum, by frozen waves, found no imaginary mode at its own wavevectors."]}, "run_times": {"this_property": ["Drawing of randomly displaced supercells: 2 s on 4 vCPUs (Intel Xeon).", "r²SCAN single point, 39 runs: from 6 s (40 atoms, 2×2×2 k-mesh) to 18 s (40 atoms, 16 k-points) on 16 vCPUs, summing to 5.3 min.", "r²SCAN single point, 143 runs: from 7 s (24 atoms, 18 k-points) to 2.2 min (32 atoms, 12 k-points) on 4 vCPUs, summing to 57 min.", "r²SCAN DFPT permittivity and Born charges with their ground state (8 atoms, 5×5×5 k-mesh, 5×5×5 k-mesh for the density and further k-points of its own for the field's response): 2.2 min on 4 vCPUs (Intel Xeon Platinum 8488C).", "phono3py and FourPhonon, phonon Boltzmann transport with three-phonon scattering and randomly sampled four-phonon processes, after a fit of force constants to given forces (8 atoms, 1,210 three-phonon q-points): 2.2 min on 16 vCPUs (Intel Xeon).", "Together these used 6.0 vCPU-hours."]}}